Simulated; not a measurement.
{"formula": "C17H12N2O", "space_group": "P-1", "property": "spin–orbit splittings at the band edges", "method": {"name": "r²SCAN with spin–orbit coupling", "program": "dft", "known_error": "In our tests on 11 semiconductors with no atom heavier than tellurium, r²SCAN's split-off energies were typically 5% under the measured ones (in Carrier and Wei, arXiv:cond-mat/0403409), while its gaps are usually too narrow, and its spin splittings have had only one test against measurement (Sakano et al., arXiv:1205.3005)."}, "notes": ["The bands, and so the gap, were made self-consistent with spin–orbit coupling, with no atom moved.", "The crystal has an inversion, which with time reversal keeps every level twofold, so no band's spins are split.", "Coordinates of k are in the reciprocal axes of the conventional cell.", "The remaining notes are on the crystal's structure and ground state.", "In a crystal of molecules, the gap in r²SCAN+rVV10 was typically 35 to 45% narrower than by G₀W₀ in our tests."], "values": {"r²SCAN_gap_without_the_coupling_eV": 2.14, "r²SCAN_gap_with_the_coupling_eV": 2.14, "valence_top_at": "Γ", "conduction_bottom_at": "near k = (0.17, −0.5, 0)", "valence_spin_splitting_meV": 0, "valence_spin_splitting_coefficient_α_eV_Å": 0, "conduction_spin_splitting_meV": 0, "conduction_spin_splitting_coefficient_α_eV_Å": 0}, "structure": {"cell": {"a": 6.569, "b": 9.601, "c": 10.144, "alpha": 101.88, "beta": 92.54, "gamma": 94.45}, "sites": [["C", "2i", -0.0177, 0.0827, 0.1799], ["C", "2i", 0.0173, 0.1876, 0.1057], ["C", "2i", 0.1442, 0.0109, 0.2171], ["C", "2i", 0.2139, 0.2217, 0.0685], ["C", "2i", 0.2308, 0.2385, 0.6143], ["C", "2i", 0.2321, 0.3029, 0.5053], ["C", "2i", 0.2427, 0.3232, 0.7451], ["C", "2i", 0.2462, 0.3291, 0.9821], ["C", "2i", 0.2461, 0.453, 0.5213], ["C", "2i", 0.2479, 0.5048, 0.3993], ["C", "2i", 0.2572, 0.4732, 0.7644], ["C", "2i", 0.259, 0.5366, 0.6537], ["C", "2i", 0.2637, 0.6406, 0.3751], ["C", "2i", 0.2643, 0.6553, 0.2387], ["C", "2i", 0.2823, 0.7696, 0.4737], ["C", "2i", 0.3408, 0.0435, 0.18], ["C", "2i", 0.3757, 0.1492, 0.106], ["H", "2i", 0.1081, 0.7585, 0.9279], ["H", "2i", 0.1703, 0.9444, 0.7917], ["H", "2i", 0.1249, 0.4016, 0.9921], ["H", "2i", 0.1163, 0.929, 0.2749], ["H", "2i", 0.2236, 0.1233, 0.6013], ["H", "2i", 0.2233, 0.237, 0.4043], ["H", "2i", 0.2353, 0.421, 0.3083], ["H", "2i", 0.267, 0.5394, 0.8652], ["H", "2i", 0.2701, 0.6522, 0.6705], ["H", "2i", 0.395, 0.391, 1.0053], ["H", "2i", 0.4661, -0.0134, 0.2087], ["H", "2i", 0.4722, 0.8262, 0.9256], ["O", "2i", 0.2392, 0.2505, 0.844], ["N", "2i", 0.2653, 0.664, 0.1264], ["N", "2i", 0.2976, 0.8773, 0.5513]], "relaxed_in": "r²SCAN+rVV10", "starting_structure": "a measured one from the Crystallography Open Database"}, "ground_state": {"method": "r²SCAN+rVV10", "program": "dft", "energy_above_hull_meV_per_atom": 268, "magnetic_order": "none"}, "notes_on_the_results": {"notes": ["Without the coupling, neither edge is a threefold level that lies clear of the other bands, so no split-off energy is given.", "The remaining notes are on the crystal's structure and ground state.", "Its volume ends 8% smaller than in the measured structure from which it began. The calculation leaves out thermal and zero-point expansion."]}, "run_times": {"this_property": ["r²SCAN single point, 2 runs (64 atoms): 4 s (18 k-points) and 80 s (72 k-points) on 16 vCPUs.", "r²SCAN single point with band energies, 2 runs (64 atoms, 18 k-points): 23 s (bands at 81 k-points) and 26 s (bands at 45 k-points) on 16 vCPUs (Intel Xeon).", "r²SCAN+SOC single point with band energies (64 atoms, 18 k-points, with a search for the band edges over many further k-points): 27 s on 16 vCPUs (Intel Xeon).", "Together these used 43 vCPU-minutes."]}}